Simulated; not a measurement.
{"material": "amorphous Sn₅₆In₄₄ oxide", "nominal_atomic_percent": {"In": 15.83, "O": 64.03, "Sn": 20.14}, "how_its_cells_were_made": "The learned potential PET-MAD-S 1.6 cooled 6 melts of about 101 atoms (starting temperature 3400 to 4300 K) at 75 to 280 K/ps, with its pressure corrected to DFT's, to 45% of their starting temperature, and then to 300 K in a few ps. VASP, in r²SCAN+rVV10 without spin, then relaxed each glass's atoms and volume at 0 K. Springs kept the hot anions from pairing. So fast a quench leaves more disorder than a real glass has, and the composition may really crystallise or unmix.", "cell": "Number 2 of 6. One cell's values scatter about the glass's.", "atoms_in_the_cell": {"In": 16, "O": 64, "Sn": 20}, "structure": {"method": "A learned potential's quench, last relaxed in r²SCAN+rVV10 by our DFT code.", "cubic_cell_side_angstrom": 10.871, "positions_angstrom": {"In": [[1.24, 7.57, 8.34], [3.17, 0.78, 5.26], [7.49, 8.06, 7.11], [2.73, 9.05, 2.06], [4.91, 3.65, 0.5], [1.35, 5.63, 0.67], [0.27, 2.51, 0.54], [10.65, 4.41, 8.49], [7.49, 4.02, 6.74], [4.78, 1.96, 8.03], [2.53, 3.28, 3.02], [6.5, 9.86, 10.24], [9.73, 3.98, 3.12], [3.98, 5.55, 6.04], [5.13, 8.96, 4.32], [10.4, 10.09, 10.76]], "O": [[6.31, 9.86, 7.36], [0.26, 0.95, 6.56], [0.63, 4.07, 2.06], [10.32, 10.83, 8.77], [2.01, 2.46, 4.84], [9.34, 8.4, 6.24], [4.49, 2.33, 3.68], [5.34, 7.11, 7.56], [9.73, 10.05, 3.8], [9.51, 2.75, 9.65], [1.41, 10.4, 4.55], [2.77, 7.08, 1.39], [8.16, 5.97, 6.11], [4.83, 0.11, 9.25], [6.4, 10.66, 4.2], [1.39, 3.71, 7.42], [10.7, 6.27, 7.45], [6.65, 10.74, 1.25], [6.93, 2.02, 2.56], [9.01, 3.27, 1.2], [7.83, 4.65, 3.51], [8.61, 0.21, 6.59], [9.5, 3.12, 7.08], [7.77, 7.92, 9.23], [2.86, 1.02, 7.41], [9.91, 0.81, 1.25], [4.62, 5.19, 9.98], [7.28, 2.57, 5.22], [3.29, 7.94, 3.82], [5.53, 4.64, 2.25], [8.11, 0.35, 10.0], [6.62, 7.98, 5.26], [0.89, 9.25, 6.85], [3.23, 5.1, 4.11], [1.63, 1.51, 1.97], [3.11, 4.49, 1.38], [7.25, 4.89, 8.65], [0.49, 7.67, 4.4], [10.62, 4.67, 4.94], [3.8, 9.47, 6.06], [4.97, 1.37, 6.09], [10.27, 2.06, 4.04], [0.69, 9.58, 1.87], [4.38, 1.73, 1.15], [5.21, 8.3, 9.85], [2.55, 6.98, 6.6], [10.75, 8.24, 9.84], [6.76, 2.82, 10.69], [9.77, 5.4, 10.08], [4.18, 4.06, 7.46], [2.6, 9.25, 8.75], [8.96, 8.85, 1.03], [8.98, 7.03, 3.76], [7.38, 6.06, 0.19], [6.99, 1.98, 7.78], [3.85, 10.5, 3.43], [1.48, 0.61, 10.18], [2.01, 6.05, 9.48], [3.95, 9.97, 0.78], [3.7, 2.6, 9.72], [5.85, 4.98, 5.22], [1.2, 3.81, 10.15], [5.67, 7.22, 2.98], [10.51, 6.73, 1.39]], "Sn": [[6.79, 0.69, 5.95], [0.32, 2.87, 5.82], [10.13, 8.25, 2.69], [7.12, 6.39, 4.21], [2.84, 4.3, 8.93], [4.04, 6.05, 2.55], [8.89, 1.36, 8.31], [9.17, 7.23, 10.65], [0.28, 0.5, 3.04], [6.05, 6.47, 9.42], [1.38, 0.02, 8.14], [10.22, 10.14, 5.78], [7.92, 1.46, 0.91], [10.05, 6.54, 5.58], [5.33, 0.7, 2.6], [6.17, 3.46, 3.78], [4.49, 9.09, 8.01], [8.14, 4.24, 10.43], [3.42, 0.68, 10.65], [2.11, 8.48, 5.33]]}}, "density": {"method": "The volume that VASP's r²SCAN+rVV10 gave after the learned potential's quench.", "known_error": "It was 4% from the measured density (root mean square) in 45 oxide glasses and dense films.", "g_per_cm3": 6.77}, "thermal_conductivity": {"method": "Calculated by the harmonic theory of Allen and Feldman, in r²SCAN+rVV10 without spin, by our plane-wave PAW DFT code. That relaxed the cell's atoms again at its volume, to 0.003 eV/Å, and found its force constants by perturbation theory, at 500 eV and Γ. They were interpolated to 4×4×4 wavevectors, with the long-ranged forces of the Born charges. A mode's diffusivity sums its couplings to the others by the heat flux, and we gave that sum's delta function a Gaussian's standard deviation of 1.1 meV, which is four spacings of the lower half of the modes. The modes have Bose–Einstein statistics, and the structure is frozen at every temperature. Anharmonicity, the long free paths of sound waves, any electrons' heat and a film's interfaces are left out.", "known_error": "It usually reads low, and it failed its check on films. For about 55 bulk oxide glasses at room temperature, it gave a median 0.8 of the measured value, and 0.65 to 1.1 for eight in ten. About a quarter of those were measured as diffusivities, which we multiplied by our own heat capacities. For 19 oxide and nitride films the median was 0.8 too, but that range was 0.5 to 1.6, and it predicted the changes between one laboratory's films no better than assuming none. In–Zn and In–Ga–Zn oxides read 0.45 to 0.75, and no oxide of Hf or Zr could be checked. Other temperatures are nearly unchecked, and the cold values can be much lower still, as Si₃N₄'s was at 100 K.", "at_300_k_w_per_m_k": 0.781, "along_x_y_and_z_at_300_k_w_per_m_k": [0.775, 0.818, 0.75], "by_temperature_w_per_m_k": {"100 K": 0.41, "150 K": 0.554, "200 K": 0.657, "250 K": 0.73, "300 K": 0.781, "400 K": 0.843, "500 K": 0.877, "600 K": 0.897}}, "dielectric_response": {"method": "Perturbation theory in r²SCAN+rVV10 by our DFT code, on a shifted 2×2×2 mesh, with the ions' part from the harmonic modes at Γ. One soft mode can dominate that part in a cell.", "known_error": "These weren't themselves checked against measurements. In 356 oxide cells both constants were a median 2% above those of a method in VASP, whose static constant erred by about 25% against measured oxides. That one was 1.6 to 1.8 times too high for five of nine films with much La or Zr, and only 0.4 to 0.6 of the four highest measured constants, those of Nb₂O₅, SrTa₂O₆, LaLuO₃ and a bismuth borate.", "electronic_dielectric_constant": 4.32, "static_dielectric_constant": 16.7, "mean_born_charges_e": {"In": 3.36, "O": -2.11, "Sn": 4.07}}, "notes_on_the_results": {"remarks": ["3 of the 6 melts showed Bragg peaks at first, and ended amorphous only when cooled again, faster."]}, "run_times": ["r²SCAN+rVV10 relaxation, perturbation theory with a field and Allen–Feldman sums in our DFT code (100 atoms): 726 s on 16 vCPUs (AMD EPYC)."]}